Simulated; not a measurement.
{"formula": "ZrWMoO8", "space_group": "P3m1", "property": "Bader charges", "method": {"name": "r²SCAN+rVV10, with Bader's analysis of the density", "program": "our DFT code", "known_error": "In our tests on over 100 crystals, our DFT code's and VASP's mean charges of an element differed by 0.01 e in the median, and by about 0.3 e at most, in perchlorates, where our DFT code's match a calculation with all the electrons."}, "notes": ["Sites are numbered by element in the order of the structure's list, and are given only where an element's atoms differ by 0.05 e or more.", "A Bader charge is not an oxidation state: in a salt it's usually smaller, and in an alloy it also counts how the atoms share the space.", "Our own script averages the atoms' charges, and gives any maximum of the density on a bond between two like atoms of a non-metal or metalloid to those atoms.", "The values leave out spin–orbit coupling.", "The remaining notes are on the crystal's structure and ground state.", "In a wide-gap oxide of Ti, V, Nb, Ta, Mo or W, the gap in r²SCAN+rVV10 is typically 0 to 15% below the measured edge of absorption, by our tests."], "caution": "The crystal's structure or ground state is in some doubt; see the notes after the results.", "values": {"mean_charges_e": {"Zr": 2.8, "W": 2.99, "Mo": 2.77, "O": -1.07}, "charges_of_unlike_sites_e": {"O1": -0.96, "O2": -0.88, "O3": -1.14, "O4": -1.09}, "mean_basin_volumes_Å3": {"Zr": 10.1, "W": 11.4, "Mo": 10.9, "O": 16.8}}, "structure": {"cell": {"a": 5.938, "c": 5.476}, "sites": [["Zr", "1a", 0, 0, 0], ["W", "1b", "1/3", "2/3", 0.3131], ["Mo", "1c", "2/3", "1/3", 0.689], ["O", "1b", "1/3", "2/3", 0.6272], ["O", "1c", "2/3", "1/3", 0.3783], ["O", "3d", 0.1671, 0.8329, 0.2132], ["O", "3d", 0.832, 0.168, 0.7893]], "relaxed_in": "r²SCAN+rVV10", "starting_structure": "a calculated one from the Materials Project"}, "ground_state": {"method": "r²SCAN+rVV10", "program": "our DFT code", "energy_above_hull_meV_per_atom": 58, "magnetic_order": "none"}, "notes_on_the_results": {"notes": ["The remaining notes are on the crystal's structure and ground state.", "The crystal's relaxation moved far from the starting structure.", "Another structure of this formula, one from the Materials Project in space group R3, lies 19 meV per atom below the crystal."]}, "run_times": {"this_property": ["Our DFT code, r²SCAN+rVV10 single point with Bader charges (11 atoms, 336 k-points): 25 s on 4 vCPUs (AMD EPYC)."]}}